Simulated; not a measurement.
{"material": "amorphous Ga₂O₃", "defect": "Cl in place of O", "method": "These results are calculated by density functional theory, in the hybrid HSE06 unless a key names another functional. The film is modelled by 6 periodic cells, with no surface, which were chosen from 8 for a low energy and a wide gap. First the learned potential PET-MAD-S 1.6 quenched them from the melt at about 50 K/ps, with springs to keep hot anions from pairing. r²SCAN then aged each by keeping whichever of over 100 local disturbances lowered it, and r²SCAN+rVV10 relaxed it to zero stress. Plain r²SCAN then relaxed its atoms once more. Each site is a random O atom of a cell. The film only relaxes about the defect, and isn't melted or annealed with it, so an impurity that was there during growth may be bonded otherwise. Our plane-wave PAW DFT code relaxed each charge at fixed volume and spin, first in r²SCAN (500 eV) from distorted starts and from the neighbouring charges' structures, and then in HSE06 (450 eV) from the best of those, at the k-point (¼, ¼, ¼), with Γ too for the band edges. Spin–orbit coupling and zero-point motion are left out. Charged cells have Kumagai and Oba's correction, and vertical levels that of Gake et al., both in our own code, with the film's dielectric constants from perturbation theory in r²SCAN, at Γ in one to three of its cells.", "known_error": "In our tests, mostly on vacancies, H and main-group guests in oxides and nitrides, a site's thermodynamic level in HSE06 moved by 0.05 eV in VASP at the same structures (root mean square), by 0.2 in a cell four times as large, and by 0.2 with 60% more starts, which moved a mean of six sites by 0.1. Most hardly moved, and a few by 1 eV or more. Those starts moved HSE06's vertical levels by 0.4 eV, and formation energies in both HSE06 and r²SCAN by 0.2, apart from two sites in Si₃N₄. Where we compared them, HSE06's gaps of such cells lay from about 1.5 eV under measured ones (SiO₂ and AlN) to about 1 over (Nb₂O₅), so whether a level near an edge is in a real film's gap isn't settled.", "check_against_measurements": "In HSE06, eleven vertical levels in amorphous oxides were 0.9 eV from measured absorption, photoemission and detrapping energies (root mean square), which misses our bar of 0.6, though an absorption also has the attraction that these leave out. The error in a change was 1.2 eV, against 2.1 for predicting none. HSE06's thermodynamic levels in two silicate glasses failed against redox potentials in melts: under 80% of pairs were in order, and changes were worse than predicting none. A melt compensates each charge and these cells don't, and the errors follow the defect's charge, by about 1 eV for each unit.", "definitions": "A level is the Fermi level at which two relaxed charges are equal in energy, whatever barrier lies between them. A vertical level keeps the atoms of its first charge, and has no attraction between electron and hole. Each method's edges are its own highest filled and lowest empty levels of the same cell with nothing added. They can be tail states, and they and the film's own traps can lie on the miscoordinated atoms that a fast quench leaves. U is the level at which a charge gains an electron less that at which it loses one. It is given only at sites where every carrier is on or beside the defect, so its mean needn't be the difference of the mean levels. A carrier counts as spread if under about half of it lies in a sphere of 15 atoms' volume. So small a cell can't hold a shallow, hydrogen-like state. A state with no unpaired electron is spin-restricted. Each method has its own state of each charge, which is the lowest that it found, except that one with a spread carrier has to be 0.7 eV lower to count, and one with a carrier trapped elsewhere 0.5 eV. Charges that weren't tried can be lower, as the film itself can trap further carriers. A bond is any contact within 0.45 Å of the covalent radii's sum that no third atom bridges at over 80°. Formation energies have the Fermi level at the method's own valence edge, and exchange atoms with Cl₂ molecules and O₂ molecules. They leave out what the glass itself gained, where undoing the defect shows a gain. An atom's spin or share is that in its Voronoi cell.", "charges_tried": ["+1", "0", "−1"], "site": "1 of 6", "place_angstrom": [10.19, 9.11, 7.94], "bonds_of_the_O_that_was_there_in_r2scan": "Ga at 1.84, Ga at 1.87, Ga at 1.93 Å", "the_host_cells_atoms_by_number_of_bonds_in_r2scan": {"Ga": {"4": 16, "5": 20, "6": 6}, "O": {"2": 1, "3": 50, "4": 12}}, "structure_before_relaxing_made_from_the_r2scan_host": {"lattice_angstrom": [[11.111, 0.098, 0.059], [0.102, 10.433, 0.263], [0.052, 0.265, 10.515]], "positions_angstrom": {"Ga1": [1.2, 8.9, 10.68], "Ga2": [6.72, 6.31, 1.29], "Ga3": [4.69, 10.46, 4.02], "Ga4": [2.4, 1.36, 5.32], "Ga5": [0.75, 6.71, 3.29], "Ga6": [3.93, 7.1, 3.35], "Ga7": [7.64, 6.76, 4.57], "Ga8": [7.87, 10.58, 6.47], "Ga9": [4.87, 10.24, 7.3], "Ga10": [8.64, 5.41, 9.49], "Ga11": [9.61, 8.95, 4.11], "Ga12": [8.02, 1.93, 9.23], "Ga13": [0.39, 2.63, 6.72], "Ga14": [7.77, 4.08, 3.4], "Ga15": [0.97, 6.97, 7.98], "Ga16": [3.79, 9.96, 0.9], "Ga17": [10.51, 0.43, 1.22], "Ga18": [8.23, 3.24, 6.55], "Ga19": [3.12, 8.26, 6.11], "Ga20": [4.16, 3.68, 3.56], "Ga21": [2.59, 4.76, 1.36], "Ga22": [6.22, 7.37, 7.66], "Ga23": [4.3, 7.14, -0.04], "Ga24": [2.93, 4.66, 9.01], "Ga25": [0.08, 9.61, 6.34], "Ga26": [8.02, 1.29, 3.11], "Ga27": [6.53, 9.09, 2.54], "Ga28": [5.93, 2.19, 5.08], "Ga29": [11.17, 5.56, 0.23], "Ga30": [2.01, 1.66, 2.13], "Ga31": [10.14, 5.52, 5.84], "Ga32": [9.03, 7.78, 7.33], "Ga33": [10.0, 10.26, 9.36], "Ga34": [2.04, 0.91, 8.44], "Ga35": [4.84, 1.81, 9.4], "Ga36": [6.63, 9.51, 9.96], "Ga37": [2.34, 5.07, 5.67], "Ga38": [6.11, 4.3, 9.17], "Ga39": [0.19, 2.93, 9.98], "Ga40": [1.76, 9.59, 3.54], "Ga41": [5.45, 4.99, 6.27], "Ga42": [9.3, 7.79, 1.32], "O43": [0.67, 5.65, 4.84], "O44": [8.42, 4.74, 5.06], "O45": [9.87, 1.63, 9.94], "O46": [1.35, 1.06, 3.73], "O47": [4.57, 8.45, 7.22], "O48": [9.44, 6.3, 0.33], "O49": [6.98, 5.29, 10.53], "O50": [6.32, 3.35, 6.48], "O51": [9.38, 10.47, 2.79], "O52": [3.31, 0.21, 2.27], "O53": [7.96, 6.62, 8.27], "O54": [5.05, 6.97, 1.65], "O55": [0.92, 10.22, 9.39], "O56": [5.86, 0.36, 5.68], "O57": [6.41, 2.52, 10.02], "O58": [6.35, 0.44, 2.95], "O59": [6.27, 6.57, 5.77], "O60": [1.62, 4.32, 10.32], "O61": [8.36, 1.51, 7.41], "O62": [7.78, 8.47, 3.81], "O63": [10.22, 7.58, 2.89], "O64": [8.16, 10.44, 9.82], "O65": [10.25, 4.5, 9.85], "O66": [0.38, 8.89, 4.62], "O67": [3.64, 5.74, 10.38], "O68": [8.52, 2.85, 2.34], "O69": [0.92, 5.52, 1.83], "O70": [4.03, 4.3, 5.38], "O71": [4.33, 3.49, 8.84], "O72": [3.28, 6.74, 5.17], "O73": [3.1, 8.75, 10.64], "O74": [2.18, 5.53, 7.55], "O75": [7.44, 8.9, 7.27], "O76": [5.54, 0.32, 8.58], "O77": [3.28, 0.93, 7.07], "O78": [2.23, 7.81, 2.95], "O79": [1.09, 9.78, 1.73], "O80": [7.93, 3.86, 8.5], "O81": [5.6, 9.77, 0.94], "O82": [10.49, 6.39, 7.51], "O83": [9.42, 10.05, 5.62], "O84": [0.97, 7.19, 9.83], "O85": [3.13, 3.08, 2.04], "O86": [3.21, 1.14, 9.99], "O87": [0.48, 1.89, 1.13], "O88": [9.24, 7.21, 5.5], "O89": [3.11, 9.82, 5.07], "O90": [5.81, 7.92, 9.49], "O91": [5.99, 3.47, 3.66], "O92": [4.11, 1.82, 4.41], "O93": [7.49, 8.07, 1.14], "O94": [7.46, 5.83, 2.9], "O95": [3.5, 5.32, 2.93], "O96": [1.15, 2.55, 8.43], "O97": [0.75, 0.82, 6.42], "O98": [10.28, 9.09, 0.47], "O99": [5.37, 5.64, 8.01], "O100": [1.76, 3.19, 5.65], "O101": [7.83, 1.84, 4.92], "O102": [1.56, 8.43, 7.06], "O103": [5.03, 8.63, 3.61], "O104": [10.06, 3.75, 6.6], "Cl105": [10.19, 9.11, 7.94]}}, "gap_in_hse06_ev": 3.86, "gap_in_r2scan_ev": 2.68, "levels": [{"charges": "+1/0", "above_valence_edge_in_hse06_ev": 4.3, "below_conduction_edge_in_hse06_ev": -0.44, "above_valence_edge_in_r2scan_ev": 3.36, "notes_on_hse06": ["Here it lies above the conduction edge, so charge 0 is at best metastable.", "Here a carrier lies mainly on the film's atoms beyond the defect's first neighbours at charge 0, in a trap that the film has anyway or that the defect made."]}, {"charges": "0/−1", "above_valence_edge_in_hse06_ev": 3.76, "below_conduction_edge_in_hse06_ev": 0.1, "above_valence_edge_in_r2scan_ev": 3.02, "notes_on_hse06": ["Here neither charge is the lowest anywhere in the gap.", "Here a carrier lies mainly on the film's atoms beyond the defect's first neighbours at charge 0 and −1, in a trap that the film has anyway or that the defect made."]}, {"charges": "+1/−1", "above_valence_edge_in_hse06_ev": 4.03, "below_conduction_edge_in_hse06_ev": -0.17, "above_valence_edge_in_r2scan_ev": 3.19, "notes_on_hse06": ["Here it lies above the conduction edge, so charge −1 is at best metastable.", "Here a carrier lies mainly on the film's atoms beyond the defect's first neighbours at charge −1, in a trap that the film has anyway or that the defect made."]}], "states_in_hse06": [{"charge": "+1", "unpaired_electrons": 0, "lowest_of_the_charges_tried_at_fermi_levels": "throughout the gap", "formation_energy_in_hse06_ev": 0.79, "formation_energy_in_r2scan_ev": 1.63, "correction_included_in_hse06_ev": 0.27, "bonds_of_the_added_Cl": "Ga at 2.18, Ga at 2.24, Ga at 2.57 Å", "unpaired_electrons_tried_in_either_method": [0], "starts": {"HSE06": 1, "r²SCAN": 7}, "largest_force_ev_per_angstrom": 0.042, "relaxed_positions_of_atoms_that_moved_over_0.15_angstrom": {"Ga7": [7.52, 6.8, 4.46], "Ga12": [7.94, 2.07, 9.21], "Ga17": [10.71, 0.38, 1.62], "Ga25": [0.22, 9.62, 6.21], "Ga31": [10.13, 5.4, 5.73], "Ga32": [8.85, 7.62, 7.06], "Ga33": [9.98, 10.62, 9.72], "Ga40": [1.91, 9.55, 3.56], "O44": [8.44, 4.57, 5.05], "O45": [9.77, 1.96, 9.83], "O51": [9.47, 10.49, 3.03], "O55": [0.89, 10.34, 9.48], "O64": [8.12, 10.6, 9.97], "O79": [1.27, 9.74, 1.76], "O82": [10.46, 6.41, 7.34], "O83": [9.48, 9.76, 5.83], "O88": [9.18, 7.06, 5.31], "O98": [10.29, 9.29, 0.69], "O101": [7.82, 1.66, 4.94], "Cl105": [10.13, 8.9, 8.38]}}, {"charge": "0", "unpaired_electrons": 1, "carriers": "some trapped elsewhere in the film", "formation_energy_in_hse06_ev": 5.1, "formation_energy_in_r2scan_ev": 4.99, "bonds_of_the_added_Cl": "Ga at 2.20, Ga at 2.28 Å", "atoms_with_most_spin": [{"atom": "Ga1", "spin": 0.43, "from_the_added_atom_angstrom": 3.2, "bonds": "O at 1.91, O at 1.93, O at 2.07, O at 2.09 Å"}, {"atom": "O84", "spin": 0.1, "from_the_added_atom_angstrom": 2.9, "bonds": "Ga at 1.82, Ga at 1.86, Ga at 2.09 Å"}], "unpaired_electrons_tried_in_either_method": [1], "starts": {"HSE06": 5, "r²SCAN": 13}, "largest_force_ev_per_angstrom": 0.015, "relaxed_positions_of_atoms_that_moved_over_0.15_angstrom": {"Ga1": [1.27, 8.82, 10.82], "Ga7": [7.49, 6.85, 4.45], "Ga11": [9.65, 8.85, 4.22], "Ga12": [7.95, 2.1, 9.19], "Ga17": [10.67, 0.51, 1.82], "Ga25": [0.26, 9.6, 6.28], "Ga29": [11.21, 5.71, 0.23], "Ga31": [10.13, 5.42, 5.7], "Ga32": [8.92, 7.75, 7.04], "Ga33": [10.01, 10.67, 9.83], "Ga34": [2.03, 0.93, 8.61], "Ga40": [1.91, 9.57, 3.6], "Ga42": [9.4, 7.96, 1.31], "O44": [8.47, 4.52, 5.03], "O45": [9.77, 2.04, 9.75], "O48": [9.48, 6.46, 0.31], "O51": [9.59, 10.62, 3.42], "O53": [7.95, 6.61, 8.11], "O55": [0.88, 10.29, 9.64], "O64": [8.1, 10.66, 9.85], "O65": [10.33, 4.7, 9.77], "O79": [1.26, 9.93, 1.86], "O82": [10.49, 6.5, 7.25], "O83": [9.5, 9.57, 6.06], "O84": [1.19, 7.06, 9.7], "O88": [9.14, 7.05, 5.28], "O98": [9.94, 9.69, 0.99], "O101": [7.79, 1.63, 4.98], "Cl105": [10.08, 8.77, 8.71]}}, {"charge": "−1", "unpaired_electrons": 0, "carriers": "some trapped elsewhere in the film", "formation_energy_in_hse06_ev": 8.86, "formation_energy_in_r2scan_ev": 8.02, "correction_included_in_hse06_ev": 0.07, "bonds_of_the_added_Cl": "Ga at 2.25, Ga at 2.30 Å", "shortest_new_or_shortened_unbridged_contacts_between_the_films_cations": ["Ga1–Ga42 at 2.64 Å"], "trapped_pairs": [{"what": "a pair of electrons", "mainly_on": [{"atom": "Ga1", "share": 0.32, "from_the_added_atom_angstrom": 3.0, "bonds": "O at 1.96, O at 1.99, O at 2.11, Ga at 2.64 Å"}, {"atom": "Ga42", "share": 0.13, "from_the_added_atom_angstrom": 3.0, "bonds": "O at 1.87, O at 1.88, O at 1.91, O at 2.08, Ga at 2.64 Å"}]}], "other_minima": [{"uncorrected_energy_over_this_in_hse06_ev": 0.25, "unpaired_electrons": 0}, {"uncorrected_energy_over_this_in_hse06_ev": 1.04, "unpaired_electrons": 2, "carriers": "some away from the defect"}], "unpaired_electrons_tried_in_either_method": [0, 2], "starts": {"HSE06": 3, "r²SCAN": 19}, "largest_force_ev_per_angstrom": 0.038, "relaxed_positions_of_atoms_that_moved_over_0.15_angstrom": {"Ga1": [1.14, 8.69, 10.83], "Ga2": [6.95, 6.45, 1.2], "Ga7": [7.49, 6.87, 4.43], "Ga12": [7.95, 2.1, 9.14], "Ga15": [0.98, 6.83, 7.87], "Ga17": [10.62, 0.64, 1.9], "Ga25": [0.26, 9.6, 6.31], "Ga29": [11.17, 5.73, 0.23], "Ga31": [10.13, 5.43, 5.68], "Ga32": [8.92, 7.76, 7.04], "Ga33": [10.03, 10.7, 9.9], "Ga34": [2.0, 0.9, 8.61], "Ga39": [0.16, 3.06, 10.05], "Ga40": [1.9, 9.6, 3.62], "Ga42": [9.74, 8.06, 1.21], "O44": [8.48, 4.5, 5.0], "O45": [9.77, 2.08, 9.67], "O51": [9.64, 10.7, 3.58], "O52": [3.45, 0.18, 2.36], "O53": [7.96, 6.62, 8.11], "O54": [5.2, 7.0, 1.64], "O55": [0.85, 10.29, 9.69], "O64": [8.11, 10.65, 9.73], "O65": [10.35, 4.71, 9.73], "O77": [3.18, 0.86, 7.16], "O79": [1.24, 10.12, 1.94], "O82": [10.49, 6.5, 7.22], "O83": [9.51, 9.55, 6.1], "O84": [1.23, 6.95, 9.65], "O87": [0.37, 2.09, 1.26], "O88": [9.12, 7.03, 5.29], "O93": [7.66, 8.19, 1.13], "O98": [9.7, 9.96, 1.13], "O101": [7.76, 1.62, 4.97], "Cl105": [10.08, 8.76, 8.75]}}]}